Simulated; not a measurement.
{"material": "amorphous In₄₈Zn₂₆Zr₂₆ oxide", "nominal_atomic_percent": {"In": 19.2, "O": 60.0, "Zn": 10.4, "Zr": 10.4}, "how_its_cells_were_made": "The learned potential PET-MAD-S 1.6 cooled 6 melts of about 102 atoms (starting temperature 3500 to 4300 K) at 78 to 95 K/ps, with its pressure corrected to DFT's, to 45% of their starting temperature, and then to 300 K in a few ps. VASP, in r²SCAN+rVV10 without spin, then relaxed each glass's atoms and volume at 0 K. Springs kept the hot anions from pairing. So fast a quench leaves more disorder than a real glass has, and the composition may really crystallise or unmix.", "cell": "Number 4 of 6. One cell's values scatter about the glass's.", "atoms_in_the_cell": {"In": 20, "O": 61, "Zn": 11, "Zr": 10}, "structure": {"method": "A learned potential's quench, last relaxed in r²SCAN+rVV10 by our DFT code.", "cubic_cell_side_angstrom": 11.001, "positions_angstrom": {"In": [[0.37, 3.86, 1.2], [8.45, 4.74, 10.41], [7.03, 8.17, 8.51], [9.46, 6.8, 3.11], [5.99, 2.99, 5.74], [3.78, 7.99, 7.51], [6.12, 1.26, 2.38], [8.96, 1.0, 3.94], [0.64, 9.14, 4.46], [10.9, 6.58, 9.67], [8.58, 0.77, 7.59], [0.84, 0.82, 6.49], [1.37, 10.13, 10.58], [6.46, 6.29, 5.31], [8.85, 8.96, 6.01], [8.9, 1.52, 0.54], [8.99, 5.38, 6.81], [1.02, 0.88, 3.0], [1.62, 5.31, 6.82], [8.03, 3.96, 2.82]], "O": [[10.75, 5.09, 2.86], [2.0, 10.9, 4.63], [1.61, 2.86, 2.88], [4.96, 10.97, 1.07], [10.27, 7.94, 1.53], [8.07, 5.54, 1.42], [1.64, 7.81, 3.24], [9.94, 3.23, 10.82], [6.7, 4.04, 9.65], [2.44, 9.26, 8.55], [5.63, 6.99, 7.16], [2.63, 1.36, 7.34], [2.87, 6.86, 5.88], [7.13, 2.84, 1.2], [5.07, 8.71, 9.32], [2.12, 0.04, 1.47], [4.27, 9.82, 6.52], [2.69, 8.4, 0.48], [4.56, 5.42, 0.34], [7.23, 2.42, 4.05], [10.26, 10.88, 0.21], [8.22, 5.46, 4.33], [7.93, 8.33, 2.4], [4.64, 3.44, 7.95], [7.56, 9.23, 10.55], [3.75, 6.26, 8.88], [6.92, 1.94, 7.19], [10.09, 7.81, 4.79], [8.08, 0.29, 2.08], [2.08, 3.19, 0.11], [0.01, 8.77, 9.69], [1.03, 5.8, 0.3], [10.68, 4.68, 5.96], [10.88, 1.79, 4.89], [3.04, 5.32, 2.74], [6.93, 4.75, 6.81], [5.85, 10.78, 3.87], [10.5, 10.52, 3.28], [5.32, 6.98, 3.69], [2.44, 0.77, 9.9], [7.05, 8.37, 5.0], [8.93, 6.82, 10.22], [4.46, 2.64, 2.13], [4.54, 2.53, 10.36], [5.02, 4.57, 4.74], [0.11, 9.83, 6.4], [10.48, 1.49, 7.95], [8.42, 7.27, 7.21], [8.43, 9.74, 8.07], [0.68, 6.82, 7.8], [9.79, 2.64, 2.64], [5.58, 8.06, 1.17], [9.7, 4.79, 8.69], [4.29, 1.87, 4.88], [3.94, 9.1, 3.57], [7.93, 1.28, 9.69], [8.58, 11.0, 5.64], [2.06, 4.08, 5.15], [1.52, 3.9, 8.38], [5.26, 0.32, 8.95], [6.37, 6.6, 9.91]], "Zn": [[9.33, 9.74, 9.86], [0.74, 8.74, 7.82], [3.57, 9.7, 1.74], [9.51, 9.73, 1.75], [5.47, 3.76, 0.62], [3.56, 10.81, 8.25], [2.81, 4.88, 0.72], [5.79, 10.22, 10.48], [3.38, 1.49, 0.68], [1.11, 7.46, 1.4], [10.72, 3.16, 8.82]], "Zr": [[0.21, 3.73, 4.31], [6.15, 2.06, 9.07], [7.53, 7.46, 0.59], [3.32, 6.95, 3.91], [3.56, 3.55, 3.76], [5.52, 5.25, 8.43], [2.88, 2.59, 9.02], [4.35, 7.33, 10.66], [6.15, 8.82, 3.29], [4.06, 10.83, 4.91]]}}, "density": {"method": "The volume that VASP's r²SCAN+rVV10 gave after the learned potential's quench.", "known_error": "It was 4% from the measured density (root mean square) in 45 oxide glasses and dense films.", "g_per_cm3": 6.12}, "thermal_conductivity": {"method": "Calculated by the harmonic theory of Allen and Feldman, in r²SCAN+rVV10 without spin, by our plane-wave PAW DFT code. That relaxed the cell's atoms again at its volume, to 0.003 eV/Å, and found its force constants by perturbation theory, at 500 eV and Γ. They were interpolated to 4×4×4 wavevectors, with the long-ranged forces of the Born charges. A mode's diffusivity sums its couplings to the others by the heat flux, and we gave that sum's delta function a Gaussian's standard deviation of 0.95 meV, which is four spacings of the lower half of the modes. The modes have Bose–Einstein statistics, and the structure is frozen at every temperature. Anharmonicity, the long free paths of sound waves, any electrons' heat and a film's interfaces are left out.", "known_error": "It usually reads low, and it failed its check on films. For about 55 bulk oxide glasses at room temperature, it gave a median 0.8 of the measured value, and 0.65 to 1.1 for eight in ten. About a quarter of those were measured as diffusivities, which we multiplied by our own heat capacities. For 19 oxide and nitride films the median was 0.8 too, but that range was 0.5 to 1.6, and it predicted the changes between one laboratory's films no better than assuming none. In–Zn and In–Ga–Zn oxides read 0.45 to 0.75, and no oxide of Hf or Zr could be checked. Other temperatures are nearly unchecked, and the cold values can be much lower still, as Si₃N₄'s was at 100 K.", "cautions": ["Some of these results are doubtful; see the notes after them."], "at_300_k_w_per_m_k": 0.831, "along_x_y_and_z_at_300_k_w_per_m_k": [0.797, 0.886, 0.809], "by_temperature_w_per_m_k": {"100 K": 0.466, "150 K": 0.613, "200 K": 0.714, "250 K": 0.783, "300 K": 0.831, "400 K": 0.888, "500 K": 0.919, "600 K": 0.937}, "notes_on_the_results": {"cautions": ["In this cell, the Bragg reflections are near or over our limit for a glass, so there may be some crystalline order."]}}, "dielectric_response": {"method": "Perturbation theory in r²SCAN+rVV10 by our DFT code, on a shifted 2×2×2 mesh, with the ions' part from the harmonic modes at Γ. One soft mode can dominate that part in a cell.", "known_error": "These weren't themselves checked against measurements. In 356 oxide cells both constants were a median 2% above those of a method in VASP, whose static constant erred by about 25% against measured oxides. That one was 1.6 to 1.8 times too high for five of nine films with much La or Zr, and only 0.4 to 0.6 of the four highest measured constants, those of Nb₂O₅, SrTa₂O₆, LaLuO₃ and a bismuth borate.", "electronic_dielectric_constant": 4.37, "static_dielectric_constant": 17.6, "mean_born_charges_e": {"In": 3.32, "O": -2.28, "Zn": 2.16, "Zr": 4.89}}, "run_times": ["r²SCAN+rVV10 relaxation, perturbation theory with a field and Allen–Feldman sums in our DFT code (102 atoms): 658 s on 16 vCPUs (AMD EPYC)."]}